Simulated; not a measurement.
{"formula": "CoSb2F12", "space_group": "P-1", "property": "electronic permittivity and Born charges", "method": {"name": "HSE06 perturbation theory, with the ions held, on the structure from r²SCAN+U+rVV10 (U = 2.3 eV on Co), in its magnetic order", "program": "dft", "known_error": "In our tests of HSE06 on 15 magnetic insulators, beside four in which it gave no value or didn't finish, the electronic permittivity was typically 6% from the measured one, and no crystal's mean error was much over 10%, except in two compounds of Eu, whose values were 20 and 51% too high, but no tested crystal was made of layers or chains."}, "notes": ["The indices and the reflectance, at normal incidence, hold well below the gap and above the vibrations, and the polarisability is by Clausius and Mossotti's relation. A single permittivity is a mean over directions, and the single index and the reflectance follow from the mean electronic permittivity. The principal indices are listed lowest first, and the birefringence is their spread.", "Tensors have x along a and y in the plane of a and b, and a Born tensor is that of the atom at its site's listed position, with a row for each direction of the field. An element's sites are numbered in the structure's order.", "The structure's stability wasn't tested in HSE06.", "The values leave out spin–orbit coupling.", "The remaining notes are on the crystal's structure and ground state.", "In our tests on five chlorides and bromides, the gap in r²SCAN with a U was up to 1.5 eV too narrow. We have tested no fluoride, whose gap may be several eV too narrow.", "r²SCAN+U+rVV10 can choose the wrong magnetic order, or give one to a crystal that really has none."], "values": {"electronic_permittivity": 2.19, "refractive_index": 1.48, "principal_refractive_indices": [1.476, 1.478, 1.482], "birefringence": 0.005, "reflectance_below_the_gap": 0.037, "electronic_polarisability_Å3_per_formula_unit": 13.0, "electronic_permittivity_tensor": [[2.18, 0, 0], [0, 2.2, 0], [0, 0, 2.18]], "born_charges_e": [{"site": "Co", "mean": 2.37, "tensor": [[2.29, -0.07, -0.24], [0.05, 2.6, -0.09], [0.21, -0.07, 2.21]]}, {"site": "Sb", "mean": 4.27, "tensor": [[4.28, 0.04, 0.13], [-0.05, 4.2, 0.04], [-0.17, 0.03, 4.34]]}, {"site": "F1", "mean": -0.8, "tensor": [[-0.73, 0.05, -0.17], [0.06, -0.67, 0.09], [-0.18, 0.1, -0.99]]}, {"site": "F2", "mean": -1.02, "tensor": [[-0.71, 0.09, 0.08], [0.07, -1.39, -0.55], [0.07, -0.49, -0.97]]}, {"site": "F3", "mean": -1.04, "tensor": [[-1.26, -0.43, 0.42], [-0.4, -0.9, 0.3], [0.39, 0.27, -0.95]]}, {"site": "F4", "mean": -1.01, "tensor": [[-1.08, 0.32, -0.4], [0.32, -0.88, 0.31], [-0.36, 0.29, -1.07]]}, {"site": "F5", "mean": -0.79, "tensor": [[-0.92, -0.18, -0.02], [-0.18, -0.79, -0.02], [0.03, 0.01, -0.65]]}, {"site": "F6", "mean": -0.8, "tensor": [[-0.73, 0.14, 0.08], [0.16, -0.87, -0.13], [0.12, -0.17, -0.81]]}]}, "structure": {"cell": {"a": 4.948, "b": 5.365, "c": 8.515, "alpha": 74.48, "beta": 89.87, "gamma": 62.85}, "sites": [["Co", "1a", 0, 0, 0], ["Sb", "2i", 0.2616, 0.5109, 0.7323], ["F", "2i", 0.0354, 0.2583, 0.4499], ["F", "2i", -0.0016, 0.7318, 0.8698], ["F", "2i", 0.0683, 0.2626, 0.7987], ["F", "2i", 0.463, 0.7441, 0.061], ["F", "2i", 0.453, 0.7439, 0.7138], ["F", "2i", 0.4606, 0.7458, 0.3699]], "relaxed_in": "r²SCAN+U+rVV10 (U = 2.3 eV on Co)", "starting_structure": "a guess, made by putting other elements into another crystal's structure, and relaxing or resizing it with learned potentials"}, "ground_state": {"method": "r²SCAN+U+rVV10", "program": "dft", "energy_above_hull_meV_per_atom": 0, "magnetic_order": "antiferromagnetic"}, "notes_on_the_results": {"notes": ["Light that passes straight through the layers has indices of 1.478 and 1.482, which differ by 0.004."]}, "run_times": {"this_property": ["HSE06 single point (30 atoms, 12 k-points, spin-polarised): 6.6 min on 16 vCPUs (AMD EPYC).", "HSE06 DFPT permittivity and Born charges with their ground state (30 atoms, 12 k-points, further k-points of its own for the field's response, spin-polarised): 4.9 min on 32 vCPUs (AMD EPYC).", "Together these used 4.4 vCPU-hours."]}}